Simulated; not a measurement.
{"formula": "Zn4Se3S", "space_group": "P-43m", "property": "point defect", "of": {"defect": "Ho on Zn's site"}, "method": {"name": "r²SCAN supercell at one k-point, searched from several starting structures in PBEsol, corrected for its size, and set against HSE06's band edges, with the energies of the states that are stable or nearly so from a larger supercell of 96 atoms, with the 4f electrons of Ho held in the core, as many as Ho³⁺ has", "program": "VASP 6.6.1, with our DFT code for the band edges and the permittivity, and pydefect 0.10.1 for the correction", "known_error": "This sort of defect wasn't checked systematically, but donors' levels deeper than 0.1 eV were 0.4 eV from measured ones on average, and anion vacancies' 0.6 eV; any level at which the 4f shell of Ho gains or loses an electron is missing, and so is any charge that needs one; formation energies were 0.5 eV off for Schottky and Frenkel pairs, nearly all in halides, and a like calculation of neutral oxygen vacancies was 0.8 eV off; those tests had no larger supercell."}, "notes": ["The 4f electrons of Ho are held in the core, so any band edge, level or trapping that they would bring is left out.", "A DX centre isn't ruled out, since the search has missed that deep state of charge −1 in other such donors. Only the nearest neighbours are listed, so longer bonds may be left out. HSE06 often makes so wide a gap too narrow, by a few tenths of an eV or, in the widest, by over 2 eV, so levels may lie further from one edge or both than is given, and one just inside the true gap may be missed. The edges' error also passes into the formation energies of charged states, and of those with a shallow or localised carrier.", "The remaining notes are on the crystal's structure and ground state.", "The gap in r²SCAN is typically 20 to 30% too narrow, by our tests."], "caution": "Some of these results are doubtful; see the notes after them.", "values": {"host_band_gap_eV": 2.58, "stable_charges": [1, 0], "transition_levels": [{"charges": "+1/0", "above_valence_band_eV": 2.56, "below_conduction_band_eV": 0.02, "kind": "shallow donor"}], "formation_energy_with_fermi_level_at_valence_band_top_eV": {"+1": -0.13, "0": 2.43, "-1": 5.43}, "formation_energy_with_fermi_level_in_mid_gap_eV": 1.16, "growth_for_these_energies": {"favours_the_defect": "most", "chemical_potentials_from_elements_at_0_K_eV": {"Ho": -3.08, "Zn": 0.0}, "in_equilibrium_with": ["the phases into which the crystal would decompose, in its place", "elemental Zn", "solid ZnSe from the Materials Project", "solid Ho₂S₃ (structure by analogy)"]}}, "structure": {"cell": {"a": 5.597}, "sites": [["Zn", "4e", 0.2436, 0.2436, 0.2436], ["Se", "3c", 0, 0.5, 0.5], ["S", "1a", 0, 0, 0]], "relaxed_in": "r²SCAN", "starting_structure": "an ordered model of a disordered alloy, made by putting other elements into a structure from the Materials Project or the Crystallography Open Database and relaxing it with the learned potential PET-OMat"}, "ground_state": {"method": "r²SCAN", "program": "our DFT code", "energy_above_hull_meV_per_atom": 7, "magnetic_order": "none"}, "notes_on_the_results": {"notes": ["Charges from +1 to −3 were calculated, in a supercell of 48 atoms whose images lie 9.7 Å apart. There, at one mean-value k-point, away from Γ, VASP relaxed 19 defect structures with PBEsol, and then, with r²SCAN, the best at each charge that the defect held. A relaxation stops, often at its first step in the second functional, once it is predicted to gain under 4 meV more in the first or 8 meV in the second, and that gain is counted. One that runs out of steps may have up to 50 meV left. The size correction (after Kumagai and Oba) uses a static permittivity of 9.3.", "Aligned by the mean electrostatic potential, HSE06's valence-band top lies 0.36 eV below r²SCAN's, and its conduction-band bottom 0.21 eV above r²SCAN's, whose gap is 2.01 eV with the supercell's settings. Unless it is said below, a deep level stays put while those edges move, so its depth changes by that edge's shift.", "With r²SCAN, VASP also relaxed the states that are stable or nearly so in a larger supercell, of 96 atoms whose images lie 13.7 Å apart, and corrected them likewise. That changed their energies by −0.02 eV at +1. The results include those changes, while the structures and any other state's energy are the first cell's. Counting from the valence-band top, the first cell alone gave (+1/0) shallow, about 0.024 eV from the conduction-band bottom by a hydrogen-like model.", "The level (+1/0) is shallow: no deeper state of its electron was found by a search that began in PBEsol, and a hydrogen-like model with a calculated band mass of 0.15 free-electron masses binds it by roughly 0.024 eV. No negative state was found to be stable in the gap (though the crossing (+1/−1) lies only 0.20 eV inside the conduction band).", "At a charge of +1, it has 1 S at 2.58 Å and 3 Se at 2.68 Å, where Zn had 1 S at 2.36 Å and 3 Se at 2.45 Å.", "At a charge of −1 it or the atoms near it can rearrange, but the best such structure that was found misses being stable by 0.42 eV where it comes nearest: it has 1 S at 2.58 Å, 3 Se at 2.71 to 2.79 Å and 2 Zn at 2.88 to 3.09 Å, where Zn had 1 S at 2.36 Å and 3 Se at 2.45 Å, and lies 0.3 Å off the site, and one Zn atom has moved 1.2 Å towards the defect's site.", "These energies put the crystal 7 meV per atom above its competing phases of other formulas, which is within the functional's error, so it is taken as level with them, which narrows the chemical potentials' range or fixes them.", "With the Fermi level at the valence-band top, the formation energy is 9.14 eV at a charge of −2 and 12.00 eV at −3. By these runs those charges are never stable, and in a larger cell the defect may not keep them.", "With the Fermi level less than 0.13 eV above the valence-band top its energy is below zero, so it would form until it had pushed the Fermi level back."]}, "run_times": {"this_property": ["Our DFT code, r²SCAN single point (8 atoms, 54 k-points): 5 s on 4 vCPUs (AMD EPYC).", "Our DFT code, HSE06 single point (8 atoms, 54 k-points): 9 s on 16 vCPUs (AMD EPYC).", "Our DFT code, r²SCAN single point with band energies (8 atoms, 108 k-points, bands at 4 k-points): 7 s on 4 vCPUs (AMD EPYC).", "Our DFT code, r²SCAN DFPT Γ-point phonons, permittivity and Born charges with their ground state (8 atoms, 5×5×5 k-mesh, 5×5×5 k-mesh for the density and further k-points of its own for the field's response): 20 s on 16 vCPUs (AMD EPYC).", "pydefect, finite-size charge corrections, 29 runs: 2 to 4 s each on 4 vCPUs (AMD EPYC), summing to 69 s.", "Its runs, timed or not, include those on the perfect crystal, and any on an element, but not those behind its hull of competing phases."]}}